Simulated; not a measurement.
{"formula": "Tl3Bi2SbSe6", "space_group": "C2/m", "property": "refractive index and optical absorption", "method": {"name": "r²SCAN+rVV10 by independent particles, moved to HSE06's gap, without excitons, local fields, phonons or spin–orbit coupling", "program": "dft", "known_error": "In our tests on 54 crystals with direct gaps over 1.2 eV, it missed the refractive index measured below the gap by 3% on average, while Abbe numbers were about a quarter too high, and absorption near the edge was often only half the measured."}, "notes": ["If p, d or f levels of Tl, Bi and Sb form a band edge, spin–orbit coupling mixes them, which can brighten a weak or forbidden transition, though not one that parity forbids, and can shrink the spread between polarisations.", "The remaining notes are on the crystal's structure and ground state.", "The ground state's two gaps alone don't show whether spin–orbit coupling has inverted the bands.", "Without spin–orbit coupling, the gap in r²SCAN+rVV10 of a compound of Pb, Bi or Po can be far wider than the real one, as it is in PbTe and Bi₂Te₃."], "caution": "Some of these results are doubtful; see the notes after them.", "values": {"refractive_index_at_long_wavelengths": 4.3, "electronic_permittivity": 18.5, "refractive_index_at_589_nm": 5.29, "refractive_index_at_589_nm_by_polarisation": {"nearly perpendicular to the ab plane": 5.23, "at 8° from a": 5.32, "along b": 5.33}, "birefringence_at_long_wavelengths": 0.154, "birefringence_at_589_nm": 0.097, "abbe_number": null, "onset_of_direct_absorption_at_1_per_μm_eV": 0.78, "onset_above_band_gap_eV": 0.47, "onset_of_direct_absorption_at_10_per_μm_eV": 1.56, "direct_absorption_at_589_nm_per_μm": 28, "efficiency_of_an_ideal_solar_cell_0.5_μm_thick_by_direct_absorption_percent": 4.4}, "structure": {"cell": {"a": 7.31, "b": 12.656, "c": 7.915, "beta": 107.92}, "sites": [["Tl", "2a", 0, 0, 0], ["Tl", "4g", 0, 0.3308, 0], ["Bi", "4h", 0, 0.1664, 0.5], ["Sb", "2d", 0, 0.5, 0.5], ["Se", "4i", 0.2456, 0, 0.7187], ["Se", "8j", 0.2358, 0.3362, 0.7164]], "relaxed_in": "r²SCAN+rVV10", "starting_structure": "a calculated one from the Alexandria database"}, "ground_state": {"method": "r²SCAN+rVV10", "program": "dft", "energy_above_hull_meV_per_atom": 2, "magnetic_order": "none"}, "notes_on_the_results": {"notes": ["Every transition is moved up by 0.15 eV, which makes the least direct gap 0.30 eV, as in HSE06. That is also its band gap.", "The transition across r²SCAN+rVV10's least direct gap, at Γ, is weak: its Kane energy 2|p|²/m is 0.88 eV, as a mean over polarisations. The first transition at that point whose mean Kane energy is 1 eV or more lies 1.26 eV higher.", "Direct absorption that is under 1 per μm, but can still matter in a thick piece, begins at the least direct gap of 0.30 eV.", "Some polarisation reaches 1 per μm at 0.44 eV, and at 0.79 eV all of them do, a spread of 0.35 eV. The first polarisation lies perpendicular to the ab plane and the last along b, 90° apart.", "Up to 7 eV, the mean ε₂, smoothed by 0.1 eV, has a peak of 40 at 2.9 eV.", "Light of 589 nm lies above the direct gap, so the index there is the real part of a complex one, which we haven't tested and which can change fast with the wavelength. The mean index rises by 0.5276 from 656 to 486 nm, for an Abbe number of 8.2, which doesn't count, since the crystal absorbs at or near those wavelengths.", "Sunlight (AM1.5G) offers 68.9 mA/cm² above the band gap of 0.30 eV, of which a film 500 nm thick on a mirror, with no reflection at its front, absorbs 59.5. With only the radiative loss of a perfect absorber with that gap, a film's efficiency would be 4.4%.", "Spin–orbit coupling, which is left out, narrows the least direct gap by 0.12 eV, and may move the onsets by as much. A solar cell's efficiency could be far from this one.", "Spin–orbit coupling may invert these bands, which would make this spectrum's edge false.", "The onsets share the error of HSE06's gap. In our tests on 27 semiconductors to which it gave under 1 eV, HSE06 missed the measured gap by 0.2 eV on average."]}, "run_times": {"this_property": ["HSE06 single point with band energies, 3 runs (12 atoms, 45 k-points): from 21 s (bands at 3 k-points) to 1.9 min (bands at 5 k-points) on 16 vCPUs, summing to 3.3 min.", "r²SCAN+rVV10 single point with independent-particle optics (12 atoms, 100 k-points, 152 bands, k·p interpolation between the k-points): 41 s on 16 vCPUs (Intel Xeon).", "r²SCAN+rVV10 single point with independent-particle optics (12 atoms, 100 k-points, 1 k-point for the optics, 16 empty bands): 23 s on 16 vCPUs (Intel Xeon).", "Together these used 70 vCPU-minutes."]}}